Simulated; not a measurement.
{"formula": "Na4SnSe4", "space_group": "P-42_1c", "property": "spin–orbit splittings at the band edges", "method": {"name": "r²SCAN with spin–orbit coupling", "program": "dft", "known_error": "In our tests on 11 semiconductors with no atom heavier than tellurium, r²SCAN's split-off energies were typically 5% under the measured ones (in Carrier and Wei, arXiv:cond-mat/0403409), while its gaps are usually too narrow, and its spin splittings have had only one test against measurement (Sakano et al., arXiv:1205.3005)."}, "notes": ["The bands, and so the gap, were made self-consistent with spin–orbit coupling, with no atom moved.", "The remaining notes are on the crystal's structure and ground state.", "The gap in r²SCAN+rVV10 is typically 20 to 30% too narrow, by our tests."], "structure": {"cell": {"a": 8.089, "c": 7.264}, "sites": [["Na", "8e", 0.0917, 0.3042, 0.4713], ["Sn", "2a", 0, 0, 0], ["Se", "8e", 0.0983, 0.7565, 0.8083]], "relaxed_in": "r²SCAN+rVV10", "starting_structure": "a calculated one from the Materials Project"}, "values": {"r²SCAN_gap_without_the_coupling_eV": 2.03, "r²SCAN_gap_with_the_coupling_eV": 2.0, "valence_top_at": "Γ", "conduction_bottom_at": "Γ", "valence_spin_splitting_meV": 0, "valence_spin_splitting_coefficient_α_eV_Å": 0.08, "conduction_spin_splitting_meV": 0, "conduction_spin_splitting_coefficient_α_eV_Å": "under 0.05"}, "measured": ["Measured on Na4SnSe4 (tetragonal): band gap 2.17 eV (single crystal)."], "ground_state": {"method": "r²SCAN+rVV10", "program": "dft", "energy_above_hull_meV_per_atom": 0, "magnetic_order": "none"}, "notes_on_the_results": {"notes": ["Without the coupling, neither edge is a threefold level that lies clear of the other bands, so no split-off energy is given.", "Spins at the valence edge: the band's two branches lie within 1 meV of each other. Near Γ they part by 2αk, with a linear coefficient α of 0.08 eV Å across [0 0 1] and next to nothing along it. The two branches carry next to no spin. What they have is about 9% of a full spin, and its share on one axis, 50%, doesn't count.", "Spins at the conduction edge: the band's two branches lie within 1 meV of each other. Near Γ they have no splitting that is linear in k, or one with a coefficient under 0.05 eV Å. The fit gives about 0.005, which is too small to be resolved here."]}, "run_times": {"this_property": ["r²SCAN single point, 2 runs (18 atoms): 16 s (24 k-points) and 44 s (5×5×5 k-mesh) on 4 vCPUs (AMD EPYC).", "r²SCAN single point with band energies (18 atoms, 24 k-points, bands at 34 k-points): 15 s on 16 vCPUs (AMD EPYC).", "r²SCAN single point with band energies (18 atoms, 24 k-points, bands at 3 k-points): 22 s on 4 vCPUs (AMD EPYC).", "r²SCAN+SOC single point with band energies (18 atoms, 24 k-points, with a search for the band edges over many further k-points): 2.2 min on 16 vCPUs (AMD EPYC).", "Together these used 45 vCPU-minutes."]}}